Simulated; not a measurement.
{"formula": "Y2Ga6Al", "space_group": "P-3m1", "property": "phonon-limited electrical resistivity", "method": {"name": "Harmonic phonons and their coupling to the electrons by linear response in r²SCAN, without spin–orbit coupling, and then the Boltzmann equation, whose result our own script scales to the converged plasma energy", "program": "dft", "known_error": "In our tests it gave 0.35 to 1.6 times the measured resistivities of 37 compounds, and typically 0.85 times."}, "notes": ["The mesh of phonons stands for a supercell 12 Å wide. The electrons' smearing of 0.4 eV, with which the phonons were calculated, can hide a weak charge-density wave. For the sums over the Fermi surface, the phonons and their coupling were interpolated onto a much denser mesh.", "The resistivity that is given without an axis is the inverse of the conductivity's mean over directions, the mean free path is a mean too, and the plasma energy a root mean square.", "In our tests on 20 superconductors, λ in r²SCAN was typically 1.5 times the value inferred from experiment."], "caution": "Some of these results are doubtful; see the notes after them.", "values": {"resistivity_300K_microohm_cm": 22, "resistivity_by_axis_300K_microohm_cm": {"a": 20, "c": 31}, "resistivity_rise_300K_percent_per_K": 0.35, "resistivity_77K_microohm_cm": 4.0, "resistivity_of_8nm_wire_along_best_of_three_axes_300K_microohm_cm": 38, "current_weighted_mean_free_path_300K_nm": 9.3, "drude_lifetime_300K_fs": 9.8, "electronic_thermal_conductivity_by_wiedemann_franz_300K_W_per_m_K": 33, "plasma_energy_eV": 4.7, "plasma_energy_by_axis_eV": {"a": 5.1, "c": 3.9}, "root_mean_square_fermi_speed_1e6_m_per_s": 0.77, "states_of_both_spins_at_fermi_level_per_eV_per_atom": 0.27, "electron_phonon_coupling_lambda": 0.43, "transport_electron_phonon_coupling": 0.43, "phonon_energy_below_which_half_of_the_transport_coupling_lies_meV": 13, "phonon_energy_below_which_half_of_the_resistivity_at_77K_lies_meV": 12}, "structure": {"cell": {"a": 5.903, "c": 5.613}, "sites": [["Y", "2d", "1/3", "2/3", 0.1447], ["Ga", "6i", 0.1805, 0.8195, 0.6659], ["Al", "1a", 0, 0, 0]], "relaxed_in": "r²SCAN", "starting_structure": "a calculated one from the Alexandria database"}, "ground_state": {"method": "r²SCAN", "program": "dft", "energy_above_hull_meV_per_atom": 12, "magnetic_order": "none"}, "notes_on_the_results": {"notes": ["The density of states is averaged over much less than 0.1 eV, and a mean over that range differs from it.", "In μΩ cm, the resistivity is 1207 times the transport coupling, λ_tr, over the square of the plasma energy in eV, times 0.97 for how fully 300 K excites the phonons, and times 1.00 for the rest: the current favours the states that scatter least, and the bands change within kT of the Fermi level. The rise with temperature and the value at 77 K are by Ziman's formula, which at 77 K lay 10 to 80% above the full Boltzmann equation in our tests.", "The wire is a square one along b, the best of three directions at right angles, whose walls scatter every electron diffusely. Wires in other directions may differ: in our two tests on cubic metals, they gave up to 7% more in NiAl, and about twice as much in ReO₃.", "The mean free path isn't scaled to the converged plasma energy, and its convergence with the mesh for the Fermi surface wasn't checked. With an eighth of the points on the mesh for the Fermi surface, the resistivity comes out within 1%, and the wire's differs by under 1%. The full mesh's density of states is within 3% of the converged one. The phonons' own mesh wasn't refined. The phonons were calculated directly at none of the wavevectors that would double the primitive cell, so an instability there could be missed."]}, "run_times": {"this_property": ["r²SCAN single point, 2 runs (9 atoms): 7 s (4×4×4 k-mesh) and 18 s (675 k-points) on 4 vCPUs (Intel Xeon).", "r²SCAN relaxation (9 atoms, 336 k-points, 4 steps): 9 s on 16 vCPUs (Intel Xeon).", "r²SCAN DFPT electron–phonon coupling with its ground state, Boltzmann resistivity and Eliashberg equations (9 atoms, 243 k-points, 9-point q-mesh, 4,608-point fine k- and q-mesh): 1.8 h on 60 vCPUs (Intel Xeon).", "Together these used 106 vCPU-hours."]}}